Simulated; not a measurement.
{"material": "amorphous SiO₂/largely crystalline HfO₂ with an oxide layer of Po", "family": "dipole layers between amorphous silica and largely crystalline hafnia", "design": {"dopant": "Po", "codopant": null, "share": 50}, "added_cations_1e14_per_cm2": {"Po": 7.26}, "method": "Learned potentials made this structure. NEP89 quenched the two films, and PET-MAD relaxed them, and then, with every mass set to 25 u, melted the middle of the stack at 5000 K, held it at 3200 K for 4.5 ps, cooled it to 1400 K in 9 ps and then to 100 K, and relaxed it. r²SCAN at 500 eV (PAW, Γ point, dipole correction) then relaxed it for up to 12 steps, towards 0.12 eV/Å. Atoms tagged 0 stayed where the potentials put them, and those tagged 2 moved as one body. The undoped stacks' and crystalline oxides' values were calculated beforehand in the DFT code, with the same PAW files. A threshold shift is the vacuum step of a blank, which is the same stack with a layer of HfO₂, less this stack's.", "check_against_measurements": "This method missed its check: for six elements, differences between mean shifts were 0.32 V off, where 0.25 was allowed and predicting no change gives 0.44. That supports a large change's direction, and not its size. The other quantities are unchecked. No measured shift was compared for Po.", "limits": "There is no silicon channel, gate metal or fixed charge, and the layer was put at the interface by hand. The potentials have no explicit long-range electrostatics. PET-MAD's energies favour large dipoles more than r²SCAN's do, so it probably exaggerates differences between layers. The slab's free faces can set its gap. The melt's height is fixed by an assumed volume for each oxide, which the added thickness mostly repeats.", "note": "This is one small glass. Its step scatters from glass to glass by 0.6 to 1.2 V, depending on the layer, so only the mean of many is a prediction. A state's shares are as the DFT code divides it among the atoms, and another division would give other shares.", "zero_of_the_shifts": "The blank only adds HfO₂ to HfO₂, which should shift nothing, yet its vacuum step lies 0.26 ± 0.05 V from that of the stack with no layer, for an unknown cause. So the zero of these shifts is unsure by about that much, and those from the blank were mostly more negative than the measured ones.", "threshold_shift_of_all_cells_V": {"mean": -0.785, "standard_error": 0.059, "cells": 126, "mean_from_the_stack_with_no_layer": -0.517}, "r2SCAN": {"vacuum_step_hafnia_less_silica_eV": -1.076, "slab_gap_eV": 2.783, "highest_filled_state_shares": {"Si": 0.02, "O": 0.96, "Hf": 0.0, "Po": 0.02}, "lowest_empty_state_shares": {"Si": 0.01, "O": 0.48, "Hf": 0.11, "Po": 0.4}, "threshold_shift_V": -0.464, "largest_force_left_eV_per_angstrom": 0.416, "dopants": {"Po": {"effective_coordination_number": 3.72, "oxygen_bond_angstrom": 2.082, "share_of_its_oxygens_on_Si": 0.44, "share_of_its_oxygens_on_Hf": 0.44}}, "Si_O_Si_bridges": 40, "oxygens_on_one_Si": 17, "O_O_bonds": 0}, "structure_from_the_learned_potentials": {"cell_angstrom": [10.5, 10.5, 30.0], "elements": "Si O Si O O O O Si Si Si O Si Si O O O O O Si O O O Si Si O O Si O O Si Si O Si O O O O O Si O O Si O O O O O Si Si O O O O Si Si O O O O O O Si Si O O O O Si O Si O O O Hf Hf O Hf Hf O Hf Hf O O O O O O O O O Hf Hf Hf O O O O O O O Hf Hf Hf Hf O O O O Hf O O O Hf O O Hf O O O O O Hf O O O O O Hf O O O O Hf O Hf Hf Hf Hf O O O O O Hf O Po O O O O O O O Po O Po O O O Po O Po O Po O Po O Po", "tags": "111110010000110110011101010101100001001110000101001011000001110010111011222111211211211111222111121211121212111112122212112122121112111112111221111111111111111111111111", "positions_angstrom": [[6.248, 6.607, 9.7], [1.779, 8.221, 13.176], [3.315, 3.317, 10.198], [4.717, 2.446, 9.808], [6.975, 0.662, 9.419], [4.228, 0.771, 6.065], [3.615, 0.023, 8.419], [0.388, 6.615, 10.288], [8.544, 1.323, 6.18], [1.654, 8.799, 6.685], [7.317, 7.693, 6.162], [6.32, 3.353, 6.217], [6.622, 0.641, 16.107], [7.173, 8.726, 13.658], [10.498, 6.438, 8.606], [4.658, 10.375, 13.157], [0.633, 5.138, 11.061], [3.289, 8.769, 6.516], [4.272, 9.977, 7.034], [6.342, 5.362, 10.732], [0.71, 10.47, 12.217], [1.38, 1.401, 16.152], [1.027, 1.058, 5.896], [6.323, 2.205, 9.257], [3.034, 5.487, 8.082], [7.298, 3.08, 10.149], [7.544, 6.204, 6.804], [0.092, 8.031, 11.245], [8.376, 9.32, 8.045], [8.379, 9.146, 14.621], [6.838, 4.752, 12.166], [3.107, 3.1, 7.191], [0.102, 6.146, 7.026], [7.594, 2.522, 5.632], [7.888, 10.376, 5.765], [0.279, 9.696, 17.221], [9.104, 5.886, 6.497], [1.35, 9.315, 8.226], [4.359, 9.665, 14.583], [9.627, 0.157, 10.107], [3.688, 4.858, 10.507], [2.081, 4.222, 7.726], [1.308, 1.248, 7.501], [0.946, 4.78, 6.719], [2.177, 1.953, 5.118], [10.4, 2.364, 11.424], [8.712, 1.345, 7.825], [0.482, 8.919, 12.569], [7.343, 9.203, 6.765], [6.665, 4.953, 6.224], [9.749, 9.032, 13.661], [1.139, 9.95, 5.638], [8.77, 8.129, 15.83], [3.317, 6.129, 9.55], [8.544, 0.18, 8.949], [5.803, 9.532, 7.157], [6.145, 2.661, 7.695], [0.892, 7.412, 6.376], [7.179, 6.339, 8.383], [6.111, 2.134, 15.671], [1.958, 3.454, 9.227], [0.329, 0.9, 10.966], [2.012, 0.276, 8.613], [4.918, 3.121, 5.38], [2.053, 6.97, 10.069], [10.025, 1.533, 5.536], [1.674, 0.814, 10.056], [2.512, 7.434, 14.362], [4.703, 6.948, 9.35], [3.613, 2.255, 5.891], [9.066, 6.228, 10.568], [5.488, 6.902, 18.573], [2.03, 9.647, 23.033], [9.036, 7.975, 24.164], [0.297, 5.539, 22.555], [0.336, 3.625, 21.474], [9.076, 2.633, 21.876], [2.226, 2.58, 17.599], [9.045, 4.549, 23.061], [3.842, 4.111, 19.584], [5.475, 7.95, 20.364], [7.286, 6.73, 24.291], [5.526, 10.021, 15.679], [7.186, 1.034, 21.772], [5.534, 1.583, 23.738], [3.681, 8.777, 20.721], [10.264, 3.031, 14.916], [8.891, 1.621, 20.117], [1.649, 7.699, 15.758], [5.453, 1.693, 20.051], [3.777, 0.248, 23.57], [7.278, 0.247, 23.582], [5.533, 7.984, 24.157], [7.29, 6.372, 20.506], [3.848, 3.591, 21.587], [3.713, 8.614, 17.403], [1.328, 7.225, 18.522], [3.788, 9.17, 24.874], [0.354, 1.912, 18.376], [9.036, 1.579, 23.754], [0.01, 0.33, 19.756], [2.277, 9.958, 16.888], [3.819, 0.34, 19.765], [3.797, 5.542, 22.554], [1.945, 4.453, 18.632], [2.035, 1.583, 23.736], [7.342, 3.601, 21.636], [2.025, 7.076, 22.357], [7.164, 0.367, 19.682], [3.616, 0.995, 21.737], [1.914, 9.985, 19.367], [9.025, 4.443, 19.518], [2.037, 2.602, 21.954], [5.547, 4.556, 23.051], [2.994, 2.622, 11.654], [0.276, 0.245, 23.581], [5.527, 7.076, 22.351], [3.786, 6.728, 24.294], [2.942, 10.218, 15.098], [0.282, 9.165, 24.882], [2.645, 2.33, 19.792], [10.373, 7.768, 16.94], [7.276, 9.168, 24.882], [4.045, 8.032, 14.526], [2.046, 4.553, 23.052], [0.287, 6.724, 24.3], [7.997, 0.154, 15.213], [7.301, 5.54, 22.553], [10.215, 5.604, 16.83], [5.461, 9.742, 19.299], [5.274, 5.496, 16.043], [5.535, 9.648, 23.022], [4.73, 3.586, 15.705], [0.178, 8.946, 20.875], [0.193, 5.382, 18.879], [8.936, 7.99, 20.432], [5.672, 2.564, 21.927], [2.032, 7.979, 24.162], [8.917, 9.744, 19.258], [7.193, 8.937, 20.812], [0.441, 1.087, 21.674], [9.039, 7.072, 22.356], [9.03, 9.643, 23.036], [1.846, 7.962, 20.383], [7.109, 6.134, 13.032], [3.926, 6.632, 17.238], [0.333, 6.306, 20.667], [2.52, 3.896, 15.867], [7.147, 0.699, 17.637], [5.832, 4.266, 19.615], [3.623, 5.972, 20.502], [3.396, 0.902, 17.771], [3.798, 2.593, 14.165], [9.4, 4.021, 10.477], [8.688, 3.34, 16.892], [9.815, 1.565, 16.522], [9.187, 7.088, 18.623], [5.802, 3.857, 13.019], [2.816, 5.868, 14.026], [8.067, 7.619, 12.003], [8.368, 4.1, 12.23], [7.328, 5.265, 18.727], [4.183, 3.434, 17.643], [1.702, 4.113, 13.942], [0.169, 5.482, 14.182], [4.775, 1.915, 12.543], [6.72, 7.948, 10.52], [9.098, 4.7, 15.306]]}, "structure_after_r2SCAN": {"cell_angstrom": [10.5, 10.5, 30.0], "elements": "Si O Si O O O O Si Si Si O Si Si O O O O O Si O O O Si Si O O Si O O Si Si O Si O O O O O Si O O Si O O O O O Si Si O O O O Si Si O O O O O O Si Si O O O O Si O Si O O O Hf Hf O Hf Hf O Hf Hf O O O O O O O O O Hf Hf Hf O O O O O O O Hf Hf Hf Hf O O O O Hf O O O Hf O O Hf O O O O O Hf O O O O O Hf O O O O Hf O Hf Hf Hf Hf O O O O O Hf O Po O O O O O O O Po O Po O O O Po O Po O Po O Po O Po", "tags": "111110010000110110011101010101100001001110000101001011000001110010111011222111211211211111222111121211121212111112122212112122121112111112111221111111111111111111111111", "positions_angstrom": [[6.286, 6.697, 9.713], [2.182, 8.61, 12.957], [3.348, 3.292, 10.179], [4.751, 2.44, 9.777], [6.998, 0.68, 9.446], [4.228, 0.771, 6.065], [3.615, 0.023, 8.419], [0.424, 6.69, 10.283], [8.544, 1.323, 6.18], [1.654, 8.799, 6.685], [7.317, 7.693, 6.162], [6.32, 3.353, 6.217], [7.072, 1.04, 15.889], [7.508, 9.134, 13.526], [10.498, 6.438, 8.606], [5.139, 10.808, 12.9], [0.6, 5.198, 11.037], [3.289, 8.769, 6.516], [4.272, 9.977, 7.034], [6.441, 5.548, 10.865], [0.621, 10.654, 12.23], [1.794, 1.774, 15.89], [1.027, 1.058, 5.896], [6.351, 2.219, 9.244], [3.034, 5.487, 8.082], [7.312, 3.132, 10.115], [7.544, 6.204, 6.804], [0.286, 8.148, 11.238], [8.376, 9.32, 8.045], [8.697, 9.365, 14.565], [7.031, 5.212, 12.351], [3.107, 3.1, 7.191], [0.102, 6.146, 7.026], [7.594, 2.522, 5.632], [7.888, 10.376, 5.765], [0.683, 10.039, 16.904], [9.104, 5.886, 6.497], [1.35, 9.315, 8.226], [4.826, 10.058, 14.331], [9.624, 0.128, 10.105], [3.732, 4.84, 10.5], [2.081, 4.222, 7.726], [1.308, 1.248, 7.501], [0.946, 4.78, 6.719], [2.177, 1.953, 5.118], [10.297, 2.463, 11.223], [8.712, 1.345, 7.825], [0.72, 9.061, 12.52], [7.343, 9.203, 6.765], [6.665, 4.953, 6.224], [10.094, 8.969, 13.711], [1.139, 9.95, 5.638], [8.975, 8.385, 15.836], [3.352, 6.119, 9.542], [8.544, 0.18, 8.949], [5.803, 9.532, 7.157], [6.145, 2.661, 7.695], [0.892, 7.412, 6.376], [7.179, 6.339, 8.383], [6.603, 2.526, 15.391], [1.981, 3.454, 9.237], [0.291, 0.988, 10.907], [2.012, 0.276, 8.613], [4.918, 3.121, 5.38], [2.098, 6.968, 10.055], [10.025, 1.533, 5.536], [1.66, 0.836, 10.047], [2.977, 7.852, 14.138], [4.731, 6.938, 9.346], [3.613, 2.255, 5.891], [9.131, 6.514, 10.598], [5.967, 7.314, 18.375], [2.49, 9.963, 22.793], [9.496, 8.292, 23.923], [0.757, 5.855, 22.315], [0.794, 3.955, 21.234], [9.528, 2.965, 21.651], [2.697, 2.918, 17.327], [9.505, 4.866, 22.82], [4.353, 4.364, 19.337], [5.948, 8.317, 20.165], [7.746, 7.047, 24.051], [5.954, 10.449, 15.444], [7.642, 1.385, 21.534], [5.994, 1.9, 23.497], [4.125, 9.1, 20.467], [10.659, 3.443, 14.7], [9.353, 1.982, 19.874], [2.124, 8.111, 15.542], [5.869, 2.094, 19.808], [4.237, 0.564, 23.33], [7.738, 0.564, 23.342], [5.993, 8.3, 23.917], [7.769, 6.729, 20.273], [4.304, 3.902, 21.36], [4.207, 8.965, 17.075], [1.792, 7.565, 18.268], [4.248, 9.486, 24.633], [0.806, 2.243, 18.13], [9.496, 1.896, 23.513], [0.464, 0.684, 19.53], [2.698, 10.286, 16.59], [4.25, 0.679, 19.512], [4.256, 5.859, 22.313], [2.42, 4.757, 18.419], [2.495, 1.9, 23.495], [7.798, 3.944, 21.382], [2.485, 7.393, 22.116], [7.618, 0.738, 19.452], [4.064, 1.302, 21.497], [2.346, 10.292, 19.095], [9.491, 4.797, 19.264], [2.494, 2.927, 21.724], [6.007, 4.872, 22.81], [3.14, 2.6, 11.659], [0.735, 0.562, 23.34], [5.987, 7.392, 22.111], [4.246, 7.045, 24.054], [3.392, 10.6, 14.813], [0.742, 9.482, 24.642], [3.107, 2.626, 19.537], [10.765, 8.116, 16.729], [7.736, 9.485, 24.642], [4.514, 8.449, 14.187], [2.506, 4.87, 22.812], [0.747, 7.041, 24.06], [8.465, 0.444, 15.08], [7.761, 5.856, 22.313], [10.659, 5.944, 16.619], [5.923, 10.113, 19.099], [5.62, 5.971, 15.887], [5.995, 9.965, 22.781], [5.209, 4.021, 15.395], [0.626, 9.302, 20.654], [0.689, 5.711, 18.666], [9.384, 8.353, 20.225], [6.129, 2.9, 21.71], [2.492, 8.295, 23.922], [9.369, 10.109, 19.015], [7.663, 9.308, 20.616], [0.892, 1.42, 21.44], [9.499, 7.389, 22.115], [9.49, 9.959, 22.796], [2.285, 8.308, 20.154], [7.562, 6.624, 12.973], [4.362, 6.992, 17.161], [0.825, 6.646, 20.436], [2.897, 4.378, 15.675], [7.574, 1.113, 17.42], [6.332, 4.629, 19.327], [4.11, 6.248, 20.246], [3.822, 1.207, 17.508], [4.101, 2.853, 14.131], [9.325, 4.173, 10.481], [9.115, 3.706, 16.691], [10.252, 1.94, 16.308], [9.681, 7.451, 18.428], [6.025, 4.463, 13.369], [3.228, 6.281, 13.798], [8.237, 8.101, 11.741], [8.411, 4.287, 12.272], [7.817, 5.637, 18.507], [4.643, 3.756, 17.356], [2.08, 4.574, 13.798], [0.546, 5.905, 14.003], [5.054, 2.28, 12.479], [6.719, 8.106, 10.407], [9.494, 5.068, 15.13]]}, "run_times": ["melt and quench of 2 cells with the learned potential PET-MAD, 64 runs (168 atoms): 2,073 to 5,626 s each on 4 vCPUs (AMD EPYC, Intel Xeon).", "r²SCAN relaxation, 128 runs (168 atoms): 518 to 2,267 s each on 16 vCPUs (AMD EPYC, Intel Xeon).", "HSE06 single point, 4 runs (168 atoms): 678 to 897 s each on 16 vCPUs (AMD EPYC)."]}